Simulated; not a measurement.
{"formula": "CaSc2Te4", "space_group": "Imma", "property": "spin–orbit splittings at the band edges", "method": {"name": "r²SCAN with spin–orbit coupling", "program": "dft", "known_error": "In our tests on 11 semiconductors with no atom heavier than tellurium, r²SCAN's split-off energies were typically 5% under the measured ones (in Carrier and Wei, arXiv:cond-mat/0403409), while its gaps are usually too narrow, and its spin splittings have had only one test against measurement (Sakano et al., arXiv:1205.3005)."}, "notes": ["The bands, and so the gap, were made self-consistent with spin–orbit coupling, with no atom moved.", "The crystal has an inversion, which with time reversal keeps every level twofold, so no band's spins are split.", "The remaining notes are on the crystal's structure and ground state.", "The ground state's two gaps alone don't show whether spin–orbit coupling has inverted the bands.", "With spin–orbit coupling a gap in r²SCAN+rVV10 is usually too narrow, unless the bands are inverted, so it needn't be nearer the real one than the gap without."], "caution": "Some of these results are doubtful; see the notes after them.", "structure": {"cell": {"a": 8.496, "b": 8.587, "c": 11.879}, "sites": [["Ca", "4a", 0, 0, 0], ["Sc", "4b", 0, 0, 0.5], ["Sc", "4c", 0.25, 0.25, 0.25], ["Te", "8h", 0, 0.0107, 0.2575], ["Te", "8i", 0.2361, 0.25, 0.5008]], "relaxed_in": "r²SCAN+rVV10", "starting_structure": "a calculated one from the Alexandria database"}, "values": {"r²SCAN_gap_without_the_coupling_eV": 0.48, "r²SCAN_gap_with_the_coupling_eV": 0.21, "valence_top_at": "Γ", "conduction_bottom_at": "Γ", "valence_spin_splitting_meV": 0, "valence_spin_splitting_coefficient_α_eV_Å": 0, "conduction_spin_splitting_meV": 0, "conduction_spin_splitting_coefficient_α_eV_Å": 0}, "ground_state": {"method": "r²SCAN+rVV10", "program": "dft", "energy_above_hull_meV_per_atom": 27, "magnetic_order": "none"}, "notes_on_the_results": {"notes": ["In so narrow a gap the coupling may have inverted the bands, which this calculation doesn't check.", "Without the coupling, the valence edge at Γ has three levels within 98 meV. With it, the second pair of levels there lies 58 meV lower than the first, and the third 948 meV lower. The closest fit to one threefold level has a split-off energy of 916 meV. That doesn't count as a value, since the coupling may have carried them past the other edge.", "Without the coupling, the conduction edge at Γ has three levels within 263 meV. With it, the second pair of levels there lies 99 meV higher than the first, and the third 262 meV higher. The closest fit to one threefold level has a split-off energy of under 1 meV. That doesn't count as a value, since unrelated levels can fit so small an energy by chance.", "The remaining notes are on the crystal's structure and ground state.", "In r²SCAN+rVV10, a gap as narrow as this crystal's is often half the real one, or less."]}, "run_times": {"this_property": ["r²SCAN single point, 2 runs (14 atoms): 10 s (3×3×3 k-mesh) and 20 s (108 k-points) on 4 vCPUs (AMD EPYC).", "r²SCAN single point with band energies (14 atoms, 4×4×4 k-mesh, bands at 76 k-points): 18 s on 16 vCPUs (AMD EPYC).", "r²SCAN single point with band energies (14 atoms, 4×4×4 k-mesh, bands at 4 k-points): 14 s on 4 vCPUs (AMD EPYC).", "r²SCAN+SOC single point with band energies (14 atoms, 48 k-points, with a search for the band edges over many further k-points): 24 s on 16 vCPUs (AMD EPYC).", "Together these used 14 vCPU-minutes."]}}